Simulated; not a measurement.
{"formula": "RbSrBr3", "space_group": "R-3", "property": "band gap", "method": {"name": "HSE06, without phonons or spin–orbit coupling, but for the values that name the coupling", "program": "dft"}, "notes": ["The change that spin–orbit coupling makes to the gap is from HSE06 made self-consistent with it."], "caution": "The crystal's structure or ground state is in some doubt; see the notes after the results.", "values": {"band_gap_eV": 5.76, "gap_type": "direct", "valence_top_at": "Γ", "conduction_bottom_at": "Γ", "least_direct_gap_eV": 5.76, "band_gap_with_spin_orbit_eV": 5.61, "least_direct_gap_with_spin_orbit_eV": 5.61}, "structure": {"cell": {"a": 8.011, "c": 21.898}, "sites": [["Rb", "6c", 0, 0, 0.138], ["Sr", "6c", 0, 0, 0.3419], ["Br", "18f", 0.0169, 0.3952, 0.9201]], "relaxed_in": "r²SCAN+rVV10", "starting_structure": "a calculated one from the Alexandria database"}, "ground_state": {"method": "r²SCAN+rVV10", "program": "dft", "energy_above_hull_meV_per_atom": 54, "band_gap_eV": 5.1, "magnetic_order": "none"}, "notes_on_the_results": {"notes": ["The remaining notes are on the crystal's structure and ground state.", "Another structure of this formula, one built by analogy with a form of RbSrI₃, in space group Cmcm, lies 36 meV per atom below the crystal."], "on_the_method": {"known_error": "In our tests on ten ionic halides to which it gave 4 to 6 eV, HSE06 was 1.1 to 2.6 eV narrower than the measured band gap."}}, "run_times": {"this_property": ["HSE06 single point with band energies (10 atoms, 16 k-points, bands at 2 k-points): 12 s on 16 vCPUs (AMD EPYC).", "r²SCAN+SOC single point with band energies (10 atoms, 16 k-points, with a search for the band edges over many further k-points): 10 s on 16 vCPUs (Intel Xeon).", "HSE06+SOC single point (10 atoms, 16 k-points): 56 s on 16 vCPUs (Intel Xeon).", "r²SCAN single point, 2 runs (10 atoms): 5 s (3×3×3 k-mesh) and 8 s (100 k-points) on 4 vCPUs (AMD EPYC).", "r²SCAN single point with band energies, 2 runs (10 atoms, 3×3×3 k-mesh): 8 s (bands at 43 k-points) and 11 s (bands at 3 k-points) on 4 vCPUs.", "Together these used 23 vCPU-minutes."]}}